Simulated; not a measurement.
{"formula": "Na3Bi", "space_group": "Fm-3m", "property": "dielectric response", "method": {"name": "r²SCAN perturbation theory for the field, and r²SCAN+rVV10 finite displacements for the vibrations, at 0 K", "program": "dft", "known_error": "In our tests against measurements, in r²SCAN, electronic permittivities were typically 5% off (81 crystals)."}, "notes": ["The remaining notes are on the crystal's structure and ground state.", "Without spin–orbit coupling, the gap in r²SCAN+rVV10 of a compound of Pb, Bi or Po can be far wider than the real one, as it is in PbTe and Bi₂Te₃.", "With spin–orbit coupling a gap in r²SCAN+rVV10 is usually too narrow, so it needn't be nearer the real one than the gap without."], "caution": "Some of these results are doubtful; see the notes after them.", "values": {"static_permittivity": null, "electronic_permittivity": null, "ionic_permittivity": null, "refractive_index": null, "principal_refractive_indices": null, "birefringence": null, "reflectance_below_the_gap": null, "electronic_polarisability_Å3_per_formula_unit": null, "static_permittivity_tensor": null, "electronic_permittivity_tensor": null, "born_charges_e": null, "infrared_active_frequencies_cm-1": null, "permittivity_that_each_adds": null, "other_optical_frequencies_cm-1": null, "highest_polar_longitudinal_frequency_cm-1": null}, "structure": {"cell": {"a": 7.564}, "sites": [["Na", "4a", 0, 0, 0], ["Na", "8c", 0.25, 0.25, 0.25], ["Bi", "4b", 0.5, 0.5, 0.5]], "relaxed_in": "r²SCAN+rVV10", "starting_structure": "a calculated one from the Materials Cloud three-dimensional crystals database, as copied in the data set Massive Atomic Diversity"}, "ground_state": {"method": "r²SCAN+rVV10", "program": "dft", "energy_above_hull_meV_per_atom": 10, "magnetic_order": "none"}, "notes_on_the_results": {"notes": ["The numbers that follow are only as calculated, and are too unsure to count as results. In r²SCAN+rVV10 the least direct gap is only 0.27 eV, under our limit of 0.3 eV, below which the response to a field may not be converged.", "Electronic permittivity ε∞, with the ions held: 11.26. Well below the gap and above the vibrations, the mean gives a refractive index of 3.355. The least direct gap is only 0.27 eV in r²SCAN+rVV10, whose gaps are usually too narrow, and spin–orbit coupling is left out, so the electronic permittivity and the figures that follow from it may be far off.", "Born charges in e, as means over directions: Na1 +1.45, Na2 +0.84, Bi −3.13.", "Static permittivity, with the ions free and the cell held: 24.3. Of the 13.0 that the ions add to the mean permittivity, 12.8 comes from the vibration at 82 cm⁻¹ (kinetic energy 80% Na and 20% Bi). The polar vibrations' mean frequency, weighted by what each adds and taken over inverse squares, is 82 cm⁻¹.", "Optical vibrations at Γ, without the longitudinal shift, in cm⁻¹: 82* (×3), 161* (×3), 164 (×3). Those marked * are infrared-active. The lowest optical vibration's kinetic energy is 80% Na and 20% Bi, and the highest one's 100% Na. With the field that a long polar wave brings, the polar vibrations reach 163 cm⁻¹ at most, so the highest frequency is still the 164 of one that isn't polar.", "Spin–orbit coupling closes the gap in r²SCAN+rVV10, so these values, which leave it out, may be far off.", "The remaining notes are on the crystal's structure and ground state.", "The crystal lies 10 meV per atom above another structure of this formula, a measured one (COD 1010291) in space group P6_3/mmc."]}, "run_times": {"this_property": ["r²SCAN+rVV10 finite-difference Γ-point phonons with their ground state, 2 runs (4 atoms): 15 s (7×7×7 k-mesh) and 25 s (11×11×11 k-mesh) on 16 vCPUs (Intel Xeon).", "r²SCAN DFPT permittivity and Born charges with their ground state (4 atoms, 7×7×7 k-mesh, 11×11×11 k-mesh for the density and further k-points of its own for the field's response): 52 s on 4 vCPUs (Intel Xeon).", "Together these used 14 vCPU-minutes."]}}